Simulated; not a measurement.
{"formula": "C11H6AgNO4", "space_group": "P-1", "property": "effective masses", "method": {"name": "r²SCAN+rVV10 without spin–orbit coupling or phonons, as the bare bands' conductivity masses, averaged over each edge's carriers at 300 K", "program": "The DFT code and BoltzTraP2 26.3.1"}, "notes": ["A carrier's mass is the harmonic mean over directions.", "The distance to the next band is the least at one k-point, among the states within 0.1 eV of the edge.", "Values are capped at 50 mₑ. A heavier mass is only rough, and the interpolation's noise can make it far too light.", "Coordinates of k are in the reciprocal axes of the conventional cell.", "The remaining notes are on the crystal's structure and ground state.", "r²SCAN+rVV10 puts Cu's and Ag's filled d levels too high, so such a compound's gap is typically 0.6 to 1.1 eV too narrow, and can close."], "caution": "Some of these results are doubtful; see the notes after them.", "values": {"electron_mass_mₑ": 8.4, "electron_masses_by_direction_mₑ": {"at 2° from [110]": 3.9, "at 17° from [10−1]": 15, "at 12° from [1−11]": 33}, "electron_density_of_states_mass_mₑ": 9.9, "effective_density_of_conduction_states_at_300_K_per_cm3": 7.8e+20, "conduction_bottom_at": "near k = (−0.32, 0.19, 0.16)", "distance_to_the_next_conduction_band_eV": 0.0, "hole_mass_mₑ": 14, "hole_masses_by_direction_mₑ": {"at 12° from [1−1−1]": 7.7, "at 9° from [11−1]": 14, "at 26° from [1−11]": "over 50"}, "hole_density_of_states_mass_mₑ": 13, "effective_density_of_valence_states_at_300_K_per_cm3": 1.2e+21, "valence_top_at": "near k = (0.14, 0.25, 0.25)", "distance_to_the_next_valence_band_eV": 0.0}, "structure": {"cell": {"a": 6.392, "b": 8.784, "c": 9.146, "alpha": 78.32, "beta": 73.16, "gamma": 67.46}, "sites": [["Ag", "2i", 0.1298, 0.3946, 0.2893], ["C", "2i", 0.0167, 0.7416, 0.3906], ["C", "2i", 0.1315, 0.7547, 0.2212], ["C", "2i", 0.1981, 0.0185, 0.2342], ["C", "2i", 0.2007, 0.8919, 0.1474], ["C", "2i", 0.2386, 0.6419, 0.9905], ["C", "2i", 0.2649, 0.5116, 0.9111], ["C", "2i", 0.2813, 0.9041, 0.9902], ["C", "2i", 0.3029, 0.7791, 0.907], ["C", "2i", 0.3474, 0.5192, 0.7542], ["C", "2i", 0.3889, 0.7832, 0.7456], ["C", "2i", 0.4095, 0.6556, 0.6706], ["O", "2i", 0.1208, 0.6205, 0.4726], ["O", "2i", 0.1789, 0.1488, 0.5671], ["O", "2i", 0.1869, 0.1588, 0.173], ["O", "2i", 0.2205, 0.9625, 0.3747], ["N", "2i", 0.1522, 0.6343, 0.1458], ["H", "2i", 0.206, 0.0511, 0.4387], ["H", "2i", 0.2194, 0.4061, 0.976], ["H", "2i", 0.3301, 1.0102, 0.9312], ["H", "2i", 0.3698, 0.4179, 0.6937], ["H", "2i", 0.4282, 0.8911, 0.6821], ["H", "2i", 0.4705, 0.6604, 0.5471]], "relaxed_in": "r²SCAN+rVV10", "starting_structure": "a measured one from the Crystallography Open Database"}, "ground_state": {"method": "r²SCAN+rVV10", "program": "dft", "energy_above_hull_meV_per_atom": 232, "magnetic_order": "none"}, "notes_on_the_results": {"notes": ["Holes, whose edge lies at a point near k = (0.14, 0.25, 0.25): 7.65 mₑ at 12° from [1−1−1], 13.8 at 9° from [11−1] and 73 at 26° from [1−11], with a harmonic mean of 13.8. Their density-of-states mass, with all bands and valleys, is 12.8 mₑ. At the edge's own wavevector, the next band lies 0.12 eV lower. Among the states within 0.1 eV of the edge, that vertical distance falls to zero.", "HSE06 puts the valence top at Γ, so the holes' masses may differ from these."], "on_the_method": {"known_error": "We have no test on bands as narrow as its electrons' and holes', whose masses depend strongly on the functional, and whose real carriers often hop as small polarons."}}, "run_times": {"this_property": ["r²SCAN+rVV10 single point with band energies, 6 runs (46 atoms, 24 k-points): from 6 s (bands at 2 k-points) to 44 s (bands at 320 k-points) on 16 vCPUs (AMD EPYC), summing to 2.8 min.", "BoltzTraP2, band interpolation and Boltzmann transport (46 atoms, 7 bands, 469 irreducible k-points): 5 s on 4 vCPUs (Intel Xeon).", "Together these used 45 vCPU-minutes."]}}